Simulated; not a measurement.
{"formula": "LuAg2", "space_group": "I4/mmm", "property": "relaxed structure and ground state", "method": {"name": "r²SCAN+D4", "program": "dft", "in_general": "The crystal is relaxed with density functional theory in a plane-wave PAW code, using r²SCAN+D4, with spin. That is r²SCAN, a meta-GGA functional, with the D4 correction for dispersion forces. DFT starts from a learned potential's guess (PET-MAD or PET-OMat) where that lies near the starting structure, and from the starting structure too where the guess goes far. A few collinear magnetic orders are tried wherever a moment survives, and the relaxation keeps the starting symmetry unless such an order lowers it. All this is at 0 K, for perfectly ordered crystals, without zero-point energy, spin–orbit coupling or a Hubbard U. D4 adds an attraction between pairs of atoms, whose strength goes by their elements, their numbers of neighbours and their estimated charges, and a term for triples. For many elements the pairs' strength can change abruptly with the number of neighbours, which put steps of up to 40 meV per atom in the energies of their measured crystals as we scaled the cells. Such steps turned up with Be, Na, Mg, K, Ca, Cr, Mn, Fe, Co, Ni, Rb, Sr, Tc, Ru, Pd, In, Sn, Cs, Ba, Eu, Re, Os, Tl and Pb, though seldom with some of them. Smaller ones, of up to about 7 meV per atom, also turned up with some of the other elements, most often Mo and W."}, "structure": {"cell": {"a": 3.62, "c": 9.086}, "sites": [["Lu", "2a", 0, 0, 0], ["Ag", "4e", 0, 0, 0.3306]], "relaxed_in": "r²SCAN+D4", "starting_structure": "a calculated one from the Materials Project", "before_relaxation": {"space_group": "I4/mmm", "cell": {"a": 3.638, "c": 9.055}, "sites": [["Lu", "2a", 0, 0, 0], ["Ag", "4e", 0, 0, 0.3316]]}}, "values": {"volume_Å3_per_atom": 19.84, "density_g_per_cm3": 10.9, "formation_energy_eV_per_atom": -0.302, "band_gap_eV": 0.0, "magnetic_order": "none"}, "notes_on_the_results": {"notes": ["Relaxed LuAg₂: space group I4/mmm, 3 atoms in the primitive cell, 19.84 Å³ per atom, 10.90 g/cm³", "Neighbours: Lu has 10 Ag (8 at 2.99 and 2 at 3.00 Å) and 4 Lu at 3.62 Å. Ag has 5 Ag (4 at 2.95 and 1 at 3.08 Å) and 5 Lu (4 at 2.99 and 1 at 3.00 Å).", "Formation energy: −0.302 eV per atom, from hcp Lu (space group P6_3/mmc, ferromagnetic in r²SCAN+D4, unlike the real metal; the moments lower it by about 25 meV per atom) and fcc Ag (space group Fm-3m).", "Magnetism: no moments. No lower state came from starting with parallel spins.", "Band gap (r²SCAN+D4): none, so it is a metal. The density of states at the Fermi level, averaged over about 0.1 eV, is 0.32 per eV per atom."]}, "run_times": {"this_calculation": ["r²SCAN+D4 single point, 4 runs (3 atoms): from 4 s (147 k-points, spin-polarised) to 6 s (512 k-points, spin-polarised, light settings) on 4 vCPUs (AMD EPYC), summing to 20 s.", "r²SCAN+D4 relaxation (3 atoms, 600 k-points, 5 steps): 10 s on 4 vCPUs (AMD EPYC).", "r²SCAN+D4 relaxation (3 atoms, 3,888 k-points, 5 steps): 21 s on 16 vCPUs (Intel Xeon).", "r²SCAN+D4 single point with band energies (3 atoms, 864 k-points, bands at 336 k-points): 9 s on 4 vCPUs (AMD EPYC).", "Together these used 8.2 vCPU-minutes."]}}